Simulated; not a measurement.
{"formula": "SnTe", "space_group": "Fm-3m", "property": "the optical frequencies, with the atoms that move in each", "method": {"name": "lattice dynamics at Γ, starting from the crystal as relaxed in vdW-DF2", "program": "VASP 6.6.1", "run_in": "vdW-DF2", "as_run": ["VASP calculated the vibrations at Γ from displacements in vdW-DF2, for the relaxed crystal."], "by_quantity": ["highest phonon at Γ without LO–TO splitting: vdW-DF2; negative for an imaginary frequency, so the structure is unstable in this method"], "in_general": "The harmonic frequencies at the zone centre of the primitive cell are calculated in the ground state's own method and magnetic order, for a metal or an insulator. They leave out the longitudinal shift, anharmonicity and the rest of the zone, so they can't show that a crystal is stable. Against 15 or more crystals' measurements, r²SCAN's and HSE06's highest frequency was typically 2 or 3% off, more if soft. Our DFT code gives the force constants, or VASP the forces on displaced atoms, from which our own scripts take them. The scripts impose the crystal's symmetry and the acoustic sum rule, and find the modes.", "caveats": ["An imaginary frequency means that in vdW-DF2 the crystal would distort along that vibration."]}, "notes": ["VASP calculated the vibrations at Γ from displacements in vdW-DF2, for the relaxed crystal."], "caution": "Some of these results are doubtful; see the notes after them.", "values": {"lowest_optical_vibration_at_Γ_in_cm⁻¹": -66, "highest_vibration_at_Γ_without_the_longitudinal_shift_in_cm⁻¹": -66}, "structure": {"cell": {"a": 6.672}, "sites": [["Sn", "4a", 0, 0, 0], ["Te", "4b", 0.5, 0.5, 0.5]], "relaxed_in": "vdW-DF2", "starting_structure": "a measured one from the Crystallography Open Database"}, "notes_on_the_results": {"notes": ["Optical vibrations at Γ in cm⁻¹: 66i (×3). Its kinetic energy is 52% Sn and 48% Te. In a polar crystal these are the transverse frequencies.", "An imaginary frequency means that in vdW-DF2 the crystal would distort along that vibration. Moving the atoms along the vibration at 66i cm⁻¹ would lower the space group to I4mm, R3m or Imm2, or further, depending on how its components are combined.", "With an imaginary vibration, no element's frequency in step with its copies is given, nor the root mean square of all."]}, "run_times": {"this_calculation": ["VASP, vdW-DF2 forces in one displaced cell for Γ phonons, 2 runs (2 atoms, 8×8×8 k-mesh): 41 to 50 s each on 16 vCPUs."]}}